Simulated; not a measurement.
{"film": "amorphous In–Ga–Zn oxide (In:Ga:Zn = 4:1:1)", "defect": "an oxygen vacancy", "method": "Plane-wave PAW DFT in VASP 6.6.1, with the potentials In_d, Ga_d_GW, Zn, O and H, at 450 eV, in a periodic amorphous cell of about 72 metal atoms, made self-consistent at the one k-point (¼, ¼, ¼). Each run begins with a rough one in PBEsol, which in a charged cell gives a BRMIX warning, as it starts from neutral atoms. Every run is a single point at a structure that r²SCAN relaxed in our DFT code, in a cell that a learned potential had quenched. A defect's structure is a minimum from a search about one site. It needn't be the lowest there, nor its charge the stable one. The cell has one defect for about 100 O, and a uniform background cancels any charge. Its O are matched to the perfect film's by the least movement, which also names any vacant site, and a distance from the defect is from the nearest of that site and its H. r²SCAN and LAK are meta-GGAs, and HSE06 is a screened hybrid. A shift is a core electron's binding energy, as XPS sees it, less its element's mean in the perfect cell. An initial-state shift has no hole, and is that of the depth of r²SCAN's 1s level, for the metals too. A shift with the hole comes from the cost in total energy of taking an electron from one atom's O 1s, In 3d, Ga 2p or Zn 2p shell and out of the cell, while the valence electrons relax, without spin, and the atoms and the other core electrons are held. That cost less the 1s level's depth is set against its mean over eight O, or two atoms of that metal, drawn at random from the perfect cell, and the difference is added to the initial-state shift. A defect's cell is aligned with the perfect one on the levels of the half of the atoms that lie furthest from the defect. The atoms described are any hydroxyl's O, the nearest metal to any H on metal and, where electrons are trapped, the nearby metal or pair of metals whose spheres gain most s electrons in r²SCAN. Beside an H, those must also match the metals that hold the electrons in our DFT code. If that leaves no O or no metal, the most changed one is added, which is that within 4 Å whose 1s level the defect moves most, up or down. In, Ga and Zn count as bonded to O within 2.65, 2.35 and 2.5 Å, and to H within 2.45, 2.2 and 2.25, and H to O within 1.3.", "film's_making": "The film is modelled by 7 cubic, periodic and stoichiometric cells of 174 atoms, with no surface and no hydrogen of their own. A learned potential cooled each from a melt, at 10 K/ps from 1,900 to 700 K, at no pressure. 1 more of this film's cells was dropped for beginning to crystallise. r²SCAN relaxed the cells to zero pressure, though a cube keeps a shear stress of about 1 GPa, and aged them: it put a vacancy (neutral, and +2) or a proton at each O, or a hydride beside each metal atom, relaxed, undid that and relaxed again, and kept any form that was over 0.04 eV lower with no O–O or metal–metal bond. A wider search can still find lower ones. A sputtered or ALD film isn't made so, and its structure may differ.", "known_errors": "An initial-state shift can have the wrong sign beside a defect: in our first 450 or so defects, r²SCAN's hole added 0.4 to 1.0 eV at a hydroxyl, and took 0.3 to 1.0 eV from a metal with trapped electrons, 0.2 ± 0.1 from a hydride's metal and 0.1 ± 0.2 from an O beside a vacancy. Beside a charged defect that was alone, with no free carriers, the shifts would be roughly 0.2 eV higher for each positive charge and lower for each negative one, which can be 100% of them, and that isn't added. The few drawn atoms leave the zero of the shifts with a hole unsure by about 0.04 eV, or 8% of a shift of 0.5 eV. In five defects' cells, a cutoff of 600 eV or four k-points moved r²SCAN's shifts by at most 0.01 eV, or 2% of their mean size. Between gases, such shifts were within about 5% of those of PySCF with all electrons, though each metal had only two or three gases. No larger cell was tried, and no second code has repeated a film.", "lab_check": "Against hydroxyls' measured O 1s shifts in eight crystalline hydroxides and oxyhydroxides, r²SCAN's were 14% (0.16 eV) off on average, mostly too small, which passes our bar of 25%. LAK's and HSE06's were 12% off. In amorphous InGaZnO₄, ZnGa₂O₄ and ZnAl₂O₄, seven separations of O 1s from a metal's line, less the same in that metal's own oxide, were 92% (0.23 eV) off in r²SCAN, which misses that bar, though the sources themselves scatter by 0.1 to 0.3 eV. The shifts of metal–metal bonds in GaSe and InSe had the right sign and were 33% too small, but are too few for a test. No shift at a vacancy or a hydride was checked.", "series": "XPS shifts: oxygen vacancies in amorphous In–Ga–Zn oxide (In:Ga:Zn = 4:1:1)", "cell": {"name": "cell 4, site 168", "atoms_with_no_defect": "In48 Ga12 Zn12 O102", "side_Å": 13.05, "film's_density_g/cm³": 6.37}, "charge": "+2", "metals_about_the_vacant_site_in_the_perfect_film": "In3Zn", "atoms_within_4_Å_of_the_defect_or_described_below,_by_their_numbers_in_this_cell,_xyz_in_Å": "the vacant site: 0.00 0.00 0.00; Zn 70: 0.80 1.88 -0.44; In 10: 1.56 -0.94 -1.62; O 121: -1.15 2.03 -0.97; O 96: 2.45 0.66 -0.39; O 139: -1.81 1.25 1.45; In 36: -2.54 0.42 -0.71; O 82: 1.82 -2.08 0.10; In 38: -0.17 0.68 2.69; O 120: 1.12 2.06 1.53; O 108: -2.32 -1.67 0.10; O 156: 0.55 0.74 -2.72; O 169: -0.89 -1.25 2.79; Ga 50: 2.73 0.84 1.53; O 148: 0.08 -2.02 -2.66; In 32: -1.21 -2.84 1.54; O 75: -2.50 -0.81 -2.40; O 168: 1.90 0.13 3.06; O 144: -0.52 -3.64 -0.28; In 39: -1.84 -2.72 -1.73; In 42: -1.84 3.34 0.68; O 136: 1.19 3.34 -1.57", "about_this_form": ["The perfect film here is a lower form of the cell, to which the search for this defect led, though the drawn atoms are the first form's.", "The film doesn't go back once this defect is undone, so its changes include a lasting rearrangement."], "atoms": [{"line": "O 1s of atom 96", "is": "the most changed O within 4 Å", "neighbours_(and_how_many_O_each_metal_has)": "Ga at 1.94 Å (5 O), Zn at 2.05 Å (4 O), In at 2.21 Å (5 O), In at 2.23 Å (6 O)", "from_the_defect_Å": 2.57, "in_the_perfect_film": "Ga at 1.90 Å (5 O), In at 2.12 Å (6 O), In at 2.22 Å (6 O), Zn at 2.27 Å (5 O)", "moved_from_there_Å": 0.21, "initial-state_shift_in_r²SCAN_eV": 0.77, "of_which_the_change_from_the_perfect_film_eV": 0.58, "shift_with_the_hole_eV": {"r²SCAN": 0.71, "LAK": 0.73, "HSE06": 0.74}}, {"line": "In 3d of atom 10", "is": "the most changed metal within 4 Å", "neighbours": "O at 2.08, 2.11, 2.17, 2.21 and 2.25 Å; nearest metal Zn at 3.15 Å", "from_the_defect_Å": 2.44, "in_the_perfect_film": "O at 2.09, 2.15, 2.15, 2.22, 2.31 and 2.35 Å; nearest metal Zn at 2.91 Å", "moved_from_there_Å": 0.29, "initial-state_shift_in_r²SCAN_eV": 0.65, "of_which_the_change_from_the_perfect_film_eV": 0.61, "shift_with_the_hole_eV": {"r²SCAN": 0.59, "LAK": 0.62, "HSE06": 0.61}}], "other_atoms_within_4_Å": {"columns": "the atom (and its neighbours), its distance from the defect in Å, its initial-state shift in r²SCAN, and the change in that from the perfect film, in eV", "rows": ["Zn 70 (4 O, was 5 O) 2.09 0.29 0.42", "O 121 (In3Zn) 2.53 0.35 0.47", "O 139 (In4) 2.63 0.18 0.14", "In 36 (6 O) 2.67 0.12 0.36", "O 82 (In2Ga) 2.77 0.11 0.38", "In 38 (5 O) 2.77 0.41 0.32", "O 120 (In2GaZn) 2.80 0.57 0.36", "O 108 (In4) 2.86 -0.09 0.07", "O 156 (In4) 2.87 -0.04 0.19", "O 169 (In3) 3.18 -0.26 -0.05", "Ga 50 (5 O) 3.24 0.45 0.14", "O 148 (In4) 3.34 0.21 0.08", "In 32 (5 O) 3.45 -0.06 0.08", "O 75 (In4, was In3) 3.56 -0.43 -0.01", "O 168 (In3Ga) 3.60 0.13 -0.07", "O 144 (In2Ga2) 3.69 0.07 0.05", "In 39 (6 O) 3.72 0.10 -0.12", "In 42 (5 O) 3.87 0.12 0.01", "O 136 (In2GaZn) 3.88 -0.30 -0.01"]}, "initial-state_shifts_in_r²SCAN_of_the_cell's_101_O": {"mean_change_from_the_perfect_film_of_the_13_within_4_Å_eV": 0.17, "greatest_eV": {"here": 0.99, "at_the_same_sites_in_the_perfect_film": 0.87}, "number_over_+0.8_eV": {"here": 2, "at_the_same_sites_in_the_perfect_film": 1}}, "rough_addition_to_the_shifts_beside_the_defect_if_it_were_alone,_with_no_background_or_free_carriers,_as_a_point_charge_in_the_film's_calculated_static_permittivity_eV": 0.37, "mean_seconds_for_one_hole_on_16_vCPUs,_with_the_last_two_starting_from_r²SCAN's_orbitals": {"the start in PBEsol": 214, "r²SCAN": 394, "LAK": 470, "HSE06": 2310}, "run_times": ["r²SCAN ground state, with core levels and field gradients, in VASP, 2 runs (173 to 174 atoms): 624 to 806 s each on 16 vCPUs (AMD EPYC).", "single points with a core hole in r²SCAN, then LAK, then HSE06, in VASP, 2 runs (173 atoms): 2,881 to 3,899 s each on 16 vCPUs (Intel Xeon).", "LAK ground state, with core levels and field gradients, in VASP (173 atoms): 944 s on 16 vCPUs (AMD EPYC).", "HSE06 ground state, with core levels and field gradients, in VASP (173 atoms): 2,382 s on 16 vCPUs (AMD EPYC)."]}